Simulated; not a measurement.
{"formula": "Ca2FeIr3Ga4", "space_group": "P-4m2", "property": "magnetocrystalline anisotropy and orbital moments", "method": {"name": "r²SCAN with spin–orbit coupling, in the projected form, by second variation, summed by tetrahedra", "program": "dft", "known_error": "On 20 ferromagnetic metals in our tests, given their measured structures and orders, it had the measured easy direction for 16 and the anisotropy constant within a factor of two for 10, but another order can reverse its sign. r²SCAN has no unique form for spins that can tilt. On 60 random magnets with small cells, in the DFT code but with smearing, older PAW data and coarser k-meshes, the spin–orbit part in its multicollinear form, which we trust less, differed from the projected form's by a median of 21%, and had the other sign for 6. In the projected form, second variation came within 10% of self-consistent runs for 56 of the 58 of those that had both."}, "notes": ["With so heavy an element, second variation can be a third off a self-consistent result.", "The anisotropy is for 0 K, and includes the dipolar energy. We haven't tested the orbital moments against measurements.", "An element's sites are numbered as they come in the structure.", "The remaining notes are on the crystal's structure and ground state.", "r²SCAN puts the magnetic metals Cr, Fe and Co too low in energy beside many of their compounds, so one that has been made can seem unstable, most of all where that element is among its competing phases.", "r²SCAN can give a metal moments that are too large, or that the real one lacks, and can choose the wrong order."], "values": {"anisotropy_constant_MJ_per_m3": 1.36, "anisotropy_energy_meV_per_magnetic_atom": 1.5, "easy_axis": "c", "direction_is_clear_of_the_k_point_error": true, "spin_magnetisation_T": 0.15, "orbital_moments_μB": {"spins along c": {"Fe": 0.102, "Ir1": 0.028, "Ir2": 0.003, "Ga3": 0.003}, "spins along a": {"Fe": 0.088, "Ir1": 0.031, "Ir2": 0.01, "Ga3": -0.001}}}, "structure": {"cell": {"a": 4.032, "c": 10.986}, "sites": [["Ca", "2g", 0, 0.5, 0.2532], ["Fe", "1a", 0, 0, 0], ["Ir", "1b", 0.5, 0.5, 0], ["Ir", "2g", 0, 0.5, 0.6357], ["Ga", "1c", 0.5, 0.5, 0.5], ["Ga", "1d", 0, 0, 0.5], ["Ga", "2g", 0, 0.5, 0.863]], "relaxed_in": "r²SCAN", "starting_structure": "a calculated one from the Alexandria database"}, "ground_state": {"method": "r²SCAN", "program": "dft", "energy_above_hull_meV_per_atom": 76, "magnetic_order": "ferromagnetic"}, "notes_on_the_results": {"notes": ["Spin–orbit coupling is added to the collinear state by second variation. In r²SCAN the spin moments within atomic spheres are Ca −0.03, Fe 2.80, Ir1 0.16, Ir2 −0.04, Ga3 −0.06 μB.", "The easy axis is c. Spins at right angles to it, along a, cost 1.52 meV per magnetic atom more, so K = 1.36 MJ/m³, to within about 0.09 from the k-points and how they are summed.", "In meV per magnetic atom, the energy along a less that along c is made of +1.52 from spin–orbit coupling in second variation with smearing, +0.04 from removing the smearing and −0.04 from the dipolar fields between the atoms (without a sample's shape). Half the change in each element's spin–orbit energy is Ca +0.01, Fe +0.71, Ir +0.75, Ga −0.04. That splits what two elements cause together equally between them, and would add up to the first part if second order were exact.", "Orbital moments are means over a site's atoms, projected on orthogonalised (Löwdin) atomic orbitals, in second variation, and positive where parallel to the atom's spin.", "The anisotropy field 2|K|/M would be 22.1 T and the hardness 8.47, but no field, magnetic hardness or energy product is given as a value where μ₀M is under 0.2 T.", "The dipolar part is summed over the spin density of the run without spin–orbit coupling. It leaves out each atom's field on itself, taking an atom to be all the points that lie nearest to it.", "In its projected form, r²SCAN sees the spin density only along the direction that is being tested, so a tilt of the spins away from that direction has no exchange field.", "The finest k-mesh has 8,748 points. The directions' energies are summed on it by tetrahedra, which have no smearing but converge more slowly with the k-mesh. The density, the spin and orbital moments and the elements' shares have a Gaussian smearing of 0.1 eV. The PAW data and the cutoff, of 627 eV, are the defaults of the DFT code."]}, "run_times": {"this_property": ["r²SCAN single point (10 atoms, 324 k-points, spin-polarised): 58 s on 4 vCPUs (Intel Xeon).", "NumPy and SciPy, dipolar sum over the spin density: 8 s on 4 vCPUs (Intel Xeon).", "r²SCAN single point with force-theorem magnetic anisotropy, continued from the converged state, 2 runs (10 atoms, 324 k-points, spin-polarised): 8.8 min (2,592-point k-mesh for the non-self-consistent bands) and 22 min (8,748-point k-mesh for the non-self-consistent bands) on 4 vCPUs (Intel Xeon).", "Together these used 2.1 vCPU-hours."]}}